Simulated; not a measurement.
{"formula": "Ba5Ga2As6", "space_group": "Pbam", "property": "Bader charges", "method": {"name": "r²SCAN+rVV10, with Bader's analysis of the density", "program": "our DFT code", "known_error": "In our tests on over 100 crystals, our DFT code's and VASP's mean charges of an element differed by 0.01 e in the median, and by about 0.3 e at most, in perchlorates, where our DFT code's match a calculation with all the electrons."}, "notes": ["Sites are numbered by element in the order of the structure's list, and are given only where an element's atoms differ by 0.05 e or more.", "A Bader charge is not an oxidation state: in a salt it's usually smaller, and in an alloy it also counts how the atoms share the space.", "Our own script averages the atoms' charges, and gives any maximum of the density on a bond between two like atoms of a non-metal or metalloid to those atoms.", "Electrons between the atoms, as in an electride, count as an atom's unless the density has a maximum there."], "caution": "The crystal's structure or ground state is in some doubt; see the notes after the results.", "structure": {"cell": {"a": 12.716, "b": 14.354, "c": 4.387}, "sites": [["Ba", "2a", 0, 0, 0], ["Ba", "4g", 0.0821, 0.2577, 0], ["Ba", "4g", 0.1739, 0.5141, 0], ["Ga", "4h", 0.1832, 0.7088, 0.5], ["As", "4g", 0.1643, 0.8041, 0], ["As", "4h", 0.0045, 0.4136, 0.5], ["As", "4h", 0.161, 0.1029, 0.5]], "relaxed_in": "r²SCAN+rVV10", "starting_structure": "a calculated one from the Alexandria database"}, "values": {"mean_charges_e": {"Ba": 1.31, "Ga": 0.47, "As": -1.25}, "charges_of_unlike_sites_e": {"As1": -1.16, "As2": -1.09, "As3": -1.5}, "mean_basin_volumes_Å3": {"Ba": 27.9, "Ga": 19.9, "As": 36.9}}, "ground_state": {"method": "r²SCAN+rVV10", "program": "our DFT code", "energy_above_hull_meV_per_atom": 57, "magnetic_order": "none"}, "notes_on_the_results": {"notes": ["The remaining notes are on the crystal's structure and ground state.", "The ground state's bands, in r²SCAN+rVV10, touch or overlap only slightly, and that functional can close a real gap."]}, "run_times": {"this_property": ["Our DFT code, r²SCAN+rVV10 single point with Bader charges (26 atoms, 126 k-points): 46 s on 16 vCPUs (AMD EPYC)."]}}